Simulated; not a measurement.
{"formula": "Sr6CdZr(BO3)6", "space_group": "R-3", "property": "lattice thermal conductivity", "of": {"temperature_K": 600}, "method": {"name": "the phonons' Boltzmann equation with three-phonon, four-phonon and isotope scattering, and wave-like tunnelling between branches, on forces from r²SCAN", "program": "The DFT code, phono3py 4.13 and FourPhonon 1.3, with our own scripts for the force constants", "known_error": "In our tests near 300 K, some in PBEsol, crystals that were too anharmonic for this method or had imaginary modes came out at 0.3 to 4 times the measured value."}, "notes": ["The crystal is taken as perfectly ordered, and any mixing of its elements on one kind of site, as in a solid solution, would usually lower the conductivity, and greatly if their masses differ widely.", "An element's sites are numbered in the order in which the structure lists them.", "Wavevectors q are in the reciprocal axes of the conventional cell.", "The remaining notes are on the crystal's structure and ground state.", "The gap in r²SCAN is typically 20 to 30% too narrow, by our tests."], "caution": "Some of these results are doubtful; see the notes after them.", "structure": {"cell": {"a": 12.232, "c": 9.343}, "sites": [["Sr", "18f", 0.0346, 0.4669, 0.3131], ["Cd", "3a", 0, 0, 0], ["Zr", "3b", 0, 0, 0.5], ["B", "18f", 0.0602, 0.1954, 0.2358], ["O", "18f", 0.0087, 0.265, 0.188], ["O", "18f", 0.0315, 0.8667, 0.1527], ["O", "18f", 0.0456, 0.1605, 0.381]], "relaxed_in": "r²SCAN", "starting_structure": "a calculated one from the Materials Cloud three-dimensional crystals database, as copied in the data set Massive Atomic Diversity"}, "values": {"conductivity_W_per_m_K": null}, "ground_state": {"method": "r²SCAN", "program": "dft", "energy_above_hull_meV_per_atom": 0, "magnetic_order": "none"}, "notes_on_the_results": {"notes": ["The conductivity isn't settled, since at 600 K the calculated widths of its phonons are on average 8.9% of their frequencies, and we trust this perturbation theory only up to 8%. The fitted force constants give no imaginary phonon.", "The solution itself came to 1.04 W/(m K), as a mean over directions. That and the figures below may be far off, and count as no values. In our tests, crystals that were too anharmonic mostly came out at 0.4 to 0.9 times their measured conductivities, but CuI at 4 times. The force constants were fitted to the forces in 48 randomly displaced supercells, with Born charges found by perturbation theory with r²SCAN.", "By direction, the solution came to 0.97 W/(m K) in the plane of a and b, and 1.18 along c.", "The heat capacity is 2.85 MJ/(m³ K). In displacements as large as classical thermal motion's, the cubic forces are 19% of the harmonic ones. The strongest bonds set that figure, which says little of a loosely held atom. Over all the modes, most of which carry little heat, the phonons' widths are on average 8.9% of their frequencies. Four-phonon collisions make 19% of the scattering of those that carry the heat.", "Half of the heat is carried by phonons below 46 cm⁻¹, and nine tenths below 201, in a spectrum that reaches 1368 and whose widest gap runs from 959 to 1159. Half is carried by free paths of over 5.7 nm, in modes that hold 0.43% of the heat capacity. Half is carried by phonons that are faster than 2.8 km/s, and half by those that live longer than 2.0 ps. These medians follow whichever modes still carry the heat, so more scattering can raise them.", "By frequency, in steps of 50 cm⁻¹ from zero, the shares of the heat are 53, 29, 5, 3, 2, 3 and 1%, with 4% above 350. By branch, counted from the lowest at each wavevector, the first 6 carry 31, 33, 14, 0, 0 and 1%, and the other 90 together 20%.", "These are the 8 modes with the largest shares of the heat on this mesh of 135 wavevectors, each with its number of equivalent wavevectors, its frequency, speed and lifetime, and their joint share: branch 2 at q = (1/3, 0, 0), ×6, 36 cm⁻¹, 3.3 km/s, 3.8 ps, 8.4%; branch 1 at q = (0, 1/3, 1/5), ×6, 35 cm⁻¹, 2.9 km/s, 5.1 ps, 7.1%; branch 1 at q = (1/3, 0, 0), ×6, 27 cm⁻¹, 2.5 km/s, 4.9 ps, 6.5%; branch 2 at q = (0, 1/3, 1/5), ×6, 38 cm⁻¹, 2.9 km/s, 4.6 ps, 6.5%; branch 3 at q = (1/3, 0, 0), ×6, 52 cm⁻¹, 4.5 km/s, 1.3 ps, 5.5%; branch 2 at q = (1/3, 0, 1/5), ×6, 38 cm⁻¹, 2.8 km/s, 3.6 ps, 4.7%; branch 1 at q = (1/3, 0, 1/5), ×6, 36 cm⁻¹, 3.0 km/s, 2.5 ps, 3.6%; branch 1 at q = (0, 0, 1/5), ×2, 22 cm⁻¹, 3.1 km/s, 7.8 ps, 3.4%. The modes nearest Γ also stand for the longer waves that the mesh misses, so their shares, and those of the lowest frequencies, depend on the mesh. The four-phonon rates are sampled at random, so the lifetime and share of a mode that is scattered mostly that way can be far off.", "It would be 11% higher without four-phonon scattering, 1% higher with one isotope of each element, and the same by relaxation times. Tunnelling between modes gives 57% of it, or 0.59 W/(m K), which is left out of the shares of the heat above. Our own correction for the longest sound waves, which phono3py's mesh samples poorly, gives 9% of the conductivity. In grains of 100 nm, whose walls scatter every phonon, it is 1.00 W/(m K), or 96% as much. That includes 0.59 W/(m K) of tunnelling, which was calculated again with the walls' scattering added to the modes' widths. Of the heat in those grains, tunnelling aside, half is carried below 49 cm⁻¹ and nine tenths below 221, and the lowest three branches carry 76%. With tunnelling, the conductivity within such a grain is 0.93 W/(m K) along a, 0.93 along b and 1.13 along c. Tunnelling isn't calculated again for the mean values without four-phonon scattering and with one isotope of each element, but is held at 0.59 W/(m K).", "By the fitted force constants, the lowest optical mode at Γ is 81 cm⁻¹, with 76% of its kinetic energy on Sr and 14% on O; and the lowest mode of the waves that double the cell, at q = (1/2, 0, 1/2), is 58 cm⁻¹, with 63% of its kinetic energy on Sr, 20% on O (10% on O3) and 13% on Zr. A mode can be low because its atoms are heavy, so these shares needn't show which atom is held most loosely.", "At 600 K its phonons are strongly damped. Heat then also shifts their frequencies, which is left out, and can change the value by a third or more.", "A separate calculation of its harmonic spectrum, by frozen waves, found no imaginary mode at its own wavevectors."]}, "run_times": {"this_property": ["Drawing of randomly displaced supercells: 3 s on 4 vCPUs (AMD EPYC).", "r²SCAN single point, 50 runs: from 8 s (160 atoms, 2 k-points) to 56 s (160 atoms, 2×2×2 k-mesh) on 16 vCPUs, summing to 15 min.", "r²SCAN single point, 2 runs (96 atoms, 2 k-points): 27 to 30 s each on 4 vCPUs (AMD EPYC).", "r²SCAN DFPT permittivity and Born charges with their ground state (32 atoms, 3×3×3 k-mesh, further k-points of its own for the field's response): 18 s on 16 vCPUs (AMD EPYC).", "phono3py and FourPhonon, phonon Boltzmann transport with three-phonon scattering and randomly sampled four-phonon processes, after a fit of force constants to given forces (32 atoms, 135 three-phonon q-points): 6.2 min on 16 vCPUs (Intel Xeon).", "Together these used 5.8 vCPU-hours."]}}